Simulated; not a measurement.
{"formula": "MnRu2", "space_group": "C2/m", "property": "Mössbauer parameters", "of": {"nucleus": "99Ru"}, "method": {"name": "r²SCAN", "program": "dft", "known_error": "In our tests its isomer shifts missed 11 measured ones by 0.06 mm/s on average, of a range of 1.9."}, "notes": ["The parameters are for atoms at rest. Velocities are for the γ ray of 89.4 keV. The coupling is eQVzz, for the excited level's tabulated quadrupole moment Q of +231 mb (Stone, IAEA, INDC(NDS)-0833, 2021). A site's number counts its element's sites in the structure's order.", "The hyperfine field rests on the calculated magnetic order, leaves out its orbital and dipolar parts, which can be as large, and isn't given as a value. In our tests on two oxides, with parallel spins, it was 0.9 and 2.9 times the measured one.", "The isomer shift is against Ru metal, from the density at the nucleus by a straight line that is fitted to the measured shifts of 11 sites. Four of those are complex ions, which we calculated in salts of our own choice. We haven't compared this nucleus's calculated couplings with measured ones.", "The gradients are those of the magnetic state, whose order, uneven filling of the orbitals or slight distortion can give a site a gradient or an asymmetry that the structure's symmetry forbids.", "The remaining notes are on the crystal's structure and ground state.", "r²SCAN can give a metal moments that are too large, or that the real one lacks, and can choose the wrong order.", "r²SCAN's large moments on Mn made several metals' volumes over 5% too large in our tests."], "caution": "The crystal's structure or ground state is in some doubt; see the notes after the results.", "values": {"sites": {"Ru1": {"isomer_shift_mm_per_s": 0.03, "quadrupole_coupling_mm_per_s": 0.3, "Vzz_1e21_V_per_m2": 3.86, "asymmetry": 0.41, "Vzz_axis": "at 39° to its shortest bond (to Mn)", "contact_hyperfine_field_T": null}, "Ru2": {"isomer_shift_mm_per_s": 0.03, "quadrupole_coupling_mm_per_s": 0.09, "Vzz_1e21_V_per_m2": 1.15, "asymmetry": 0.53, "Vzz_axis": "at 64° to its shortest bond (to Ru)", "contact_hyperfine_field_T": null}}, "mean_isomer_shift_mm_per_s": 0.03}, "structure": {"cell": {"a": 9.666, "b": 2.722, "c": 6.357, "beta": 104.77}, "sites": [["Mn", "4i", 0.0254, 0, 0.3042], ["Ru", "4i", 0.3012, 0, 0.3601], ["Ru", "4i", 0.3593, 0, 0.9707]], "relaxed_in": "r²SCAN", "starting_structure": "a calculated one from the Alexandria database"}, "ground_state": {"method": "r²SCAN", "program": "dft", "energy_above_hull_meV_per_atom": 26, "magnetic_order": "antiferromagnetic"}, "notes_on_the_results": {"notes": ["At Ru1 the calculation gives a contact hyperfine field of size 6.0 T.", "At Ru2 the calculation gives a contact hyperfine field of size 1.3 T.", "By Löwdin's projections, Ru1's d orbitals hold 7.32 electrons, and dxy + dx²−y² − (dxz + dyz)/2 − dz² is −0.06, with z along the axis of Vzz; Ru2's d orbitals hold 7.31 electrons, and dxy + dx²−y² − (dxz + dyz)/2 − dz² is 0.00, with z along the axis of Vzz. These counts move charge from anions to cations, so they compare only between sites with like neighbours, and to about 0.03 electron. A positive imbalance makes Vzz more positive, but uneven p orbitals, which aren't counted, often outweigh it.", "The remaining notes are on the crystal's structure and ground state.", "In its magnetic order, a distortion strains the crystal by up to 0.3% and shifts atoms by up to 0.02 Å, which is averaged out in the structure that is given."]}, "run_times": {"this_property": ["r²SCAN single point with electric field gradients, 2 runs (12 atoms, spin-polarised): 67 s (540 k-points) and 3.2 min (1,248 k-points) on 16 vCPUs (Intel Xeon).", "r²SCAN single point (12 atoms, 540 k-points, spin-polarised): 42 s on 16 vCPUs (AMD EPYC).", "Together these used 81 vCPU-minutes."]}}